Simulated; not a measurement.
{"step": "Ta(NH)I5* + H* → Ta(NH)I4* + HI*", "face": "ε-TaN(10-11)", "about": "Part of a network of reactions for the thermal atomic layer deposition of TaN on itself. The slab was cut from the crystal at rev-vdW-DF2's lattice (a = 5.210, c = 2.913 Å), and is 9.2 Å thick, with its lowest 58% of atoms held and N outermost. In rev-vdW-DF2 it had the lowest surface energy of 12 endings with the film's own formula, of 4 low-index faces that aren't polar, each in its smallest cell. In rev-vdW-DF2's tests of this slab with Cl, CO and an adatom, a finer k-mesh than the energies' moved an energy of adsorption by up to 0.02 eV (0.7%), a wider cell (where the site was the same) by 0.006 eV (0.3%), and more held layers by 0.03 eV (1.1%), where the percentages are of those energies' mean size. Vibrations are taken on a rigid slab, so by the reduced mass the stretch of a bond to one of its N, other than H's, can be a quarter or more too low. The film is taken to be this form of the crystal, though it may grow in another, or be amorphous.", "method": "Plane-wave PAW DFT in our DFT code. rev-vdW-DF2 made the structures and vibrations, from starts that learned potentials proposed, and r²SCAN+rVV10, optB88-vdW and RPBE are single points on those structures. optB88-vdW is close kin to rev-vdW-DF2, so their agreement shows little, and RPBE has no dispersion, so it binds large fragments too weakly. A star marks what is adsorbed. Each fragment is alone in its cell on a clean face, where a film that grows is crowded and rough. Energies are electronic, with no zero-point energy unless they say so. The slab is Ta48N48, with its lowest 56 atoms held, in a cell of 1.12 nm² by 27.5 Å, with a dipole correction. Its k-mesh is 2×2 shifted for structures and 3×3 shifted for energies, which are extrapolated from a Gaussian smearing of 0.2 eV. Each energy had a search for lower electronic states. rev-vdW-DF2's also tested for a magnet, and the other methods have spin only where it found one. Wavenumbers are with the slab held still, so by the reduced mass the stretch of a bond to one of its atoms is too low, by up to about half where that atom is much the lighter. Reactants and products are each at their lowest found, and apart, from runs that aren't among those timed here. Atoms count as bonded within 1.22 times the sum of their covalent radii plus 0.1 Å, and hollows of different stacking aren't told apart.", "search": "The learned potential PET-MAD began 36 scans and 80 guesses with the bonds half made, and refined the lowest. A second search began from a low pose of Ta(NH)I5* that DFT had relaxed. DFT tried 1 of the lowest paths, and a lower one may exist. Moves between sites and conformers are taken to be faster than the step. One calculator jumped between all these structures, which is the likely cause of any warning on its trajectory's energy.", "known_errors": ["Against 15 barriers of small molecules on Ru, Rh, Ir and NiAl, derived from measurements (three are those of functionals that match molecular beams, one of them RPBE), the mean absolute error was 0.41 eV (46% of the mean size) in rev-vdW-DF2, 0.50 (55%) in r²SCAN+rVV10, 0.35 (39%) in optB88-vdW and 0.16 (18%) in RPBE. On average rev-vdW-DF2 put the 7 from the gas 0.56 eV (77%) too low, the 5 splittings on the surface 0.29 eV (31%) too low and the 3 recombinations 0.28 eV (22%) too high. In rev-vdW-DF2, 29 differences between them of over 0.2 eV (0.87 on average) were 58% off, and 86% had the right sign. So rev-vdW-DF2 missed our pass mark (0.2 eV and 25%, with differences under 50% off and 85% right in sign). RPBE met it. Trends between faces are barely tested. No measured case had a halogen, a precursor or a large ligand, or was on Mo or a silicide.", "In all 26 whole reactions that were checked against tabulated enthalpies (of metal halides, carbonyls and RuO₄), all four methods put the way from the gaseous precursor to the film too far uphill, by a mean 1.6 to 1.9 eV a molecule (47% to 57% of the mean size). Their spread doesn't show this error, and how it's shared among the steps is unknown.", "A random 162 steps were searched again on PET-MAD alone, about three times as hard and from another seed. In rev-vdW-DF2 its top was over 0.1 eV lower (about 14% of a typical barrier) in 24, and that much higher in 11. Only 10 of the lower ones were converged saddles that lead to the products, and those were at most 0.5 eV lower.", "As a test of the program alone, VASP made r²SCAN+rVV10 single points on the same structures for 1099 steps of smaller fragments without spin. Its barriers differed from our DFT code's by a mean 0.004 eV (0.6% of their mean size), and by at most 0.03."], "outcome": "On the lowest proposed path DFT couldn't converge this step's saddle, so the barrier is only an estimate, which may be too high or too low. The top is no stationary point: DFT relaxed it with its reacting coordinates held where PET-MAD's path was highest, and with springs on any other bond within the adsorbate that was about to part. Its distances from the slab were held too, as a first relaxation slid away from that point or was otherwise unsound. ", "reaction_energy_eV": {"rev-vdW-DF2": -1.43, "r²SCAN+rVV10": -1.35, "optB88-vdW": -1.36, "RPBE": -1.25, "range": "0.18 eV, 13% of their mean size (0.08 eV without RPBE)", "signs": "agree"}, "in_rev-vdW-DF2": {"apart": {"Ta(NH)I5*": "Ta to 1 Ta; I to 1 Ta (×2); I to 3 Ta; N to 2 Ta", "H*": "H to 2 Ta", "Ta(NH)I4*": "Ta to 1 N and 2 Ta; I to 1 Ta (×2); I to 2 Ta; N to 2 Ta", "HI*": "I to 2 Ta"}, "at_the_top": {"bonds_to_the_slab_Å": {"I2–Ta(s)": [2.9, 3.19], "I3–Ta(s)": [2.94, 3.48], "I6–Ta(s)": [2.89]}, "own_bonds_Å": {"Ta1–I2": 3.16, "Ta1–I4": 2.65, "Ta1–I5": 2.68, "Ta1–I6": 2.83, "Ta1–N7": 1.75, "N7–H8": 1.02, "I3–H9": 1.69}, "bader_charge_e": -0.92, "bader_charges_e": {"Ta1": 1.89, "I2": -0.52, "I3": -0.11, "I4": -0.39, "I5": -0.42, "I6": -0.46, "N7": -1.11, "H8": 0.41, "H9": -0.2}, "work_function_eV": {"clean": 4.28, "with_it": 4.34}, "d_band_centre_of_the_bonded_atoms_when_clean_eV": 0.88, "largest_move_of_a_slab_atom_Å": 0.1, "wavenumbers_cm-1": "364i 172i 15i 10i 10 18 25 30 42 49 55 71 76 95 95 110 123 133 166 185 187 209 568 602 960 1310 3510", "structure_Å": "Ta1 0.00 0.00 3.70; I2 1.94 1.51 1.71; I3 -4.59 -0.80 1.95; I4 1.80 0.25 5.62; I5 -1.40 2.28 3.44; I6 0.75 -2.33 2.28; N7 -1.26 -0.98 4.41; H8 -2.00 -1.58 4.78; H9 -4.62 -2.04 0.81; Ta(s) 2.74 0.56 -1.24; Ta(s) 1.42 3.29 -0.53; Ta(s) -6.12 -2.08 -0.91; Ta(s) -3.90 0.64 -0.51; Ta(s) 1.47 -2.02 -0.51"}}, "doubts": ["Some of these results are doubtful; see the notes after them."], "notes_on_the_results": {"doubts": ["Ta(NH)I5* has a moment in r²SCAN+rVV10 that differs from rev-vdW-DF2's by over 2 μB, so that energy may include the slab's own magnetism.", "Ta(NH)I5* has a pose 0.37 eV lower in rev-vdW-DF2 that counts as broken, though its Ta–I distance is only 3.72 Å, so its energy depends on where a bond is taken to end."]}, "run_times": ["a search for a fragment's poses with the learned potential PET-MAD (104 atoms): 1,046 s on 16 vCPUs (AMD EPYC).", "a search for a step's saddles with the learned potential PET-MAD, 2 runs (105 atoms): 1,894 to 2,072 s each on 16 vCPUs (Intel Xeon).", "rev-vdW-DF2 search for a saddle and its ends in our DFT code, with the learned potential PET-MAD choosing the steps (105 atoms): 1,461 s on 16 vCPUs (Intel Xeon).", "rev-vdW-DF2 relaxation of a slab in our DFT code (96 atoms): 72 s on 16 vCPUs (AMD EPYC).", "rev-vdW-DF2 single point on a slab in our DFT code, with a search for lower electronic states, 3 runs (96 to 105 atoms): 88 to 2,133 s each on 16 vCPUs (AMD EPYC, Intel Xeon).", "r²SCAN+rVV10 single point on a slab in our DFT code, with a search for lower electronic states, 2 runs (96 to 105 atoms): 266 to 280 s each on 16 vCPUs (AMD EPYC).", "optB88-vdW single point on a slab in our DFT code, with a search for lower electronic states, 2 runs (96 to 105 atoms): 127 to 267 s each on 16 vCPUs (Intel Xeon).", "RPBE single point on a slab in our DFT code, with a search for lower electronic states, 2 runs (96 to 105 atoms): 103 to 227 s each on 16 vCPUs (Intel Xeon).", "rev-vdW-DF2 relaxation of a held top in our DFT code, with the learned potential PET-MAD choosing the steps (105 atoms): 214 s on 16 vCPUs (Intel Xeon).", "rev-vdW-DF2 force constants of an adsorbate by finite differences in our DFT code, 2 runs (105 atoms): 623 to 901 s each on 16 vCPUs (AMD EPYC, Intel Xeon)."]}